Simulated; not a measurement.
{"film": "amorphous In–Ga–Zn oxide (In:Ga:Zn = 1:2:1)", "defect": "one added H", "method": "Plane-wave PAW DFT in VASP 6.6.1, with the potentials In_d, Ga_d_GW, Zn, O and H, at 450 eV, in a periodic amorphous cell of about 72 metal atoms, made self-consistent at the one k-point (¼, ¼, ¼). Each run begins with a rough one in PBEsol, which in a charged cell gives a BRMIX warning, as it starts from neutral atoms. Every run is a single point at a structure that r²SCAN relaxed in our DFT code, in a cell that a learned potential had quenched. A defect's structure is a minimum from a search about one site. It needn't be the lowest there, nor its charge the stable one. The cell has one defect for about 100 O, and a uniform background cancels any charge. Its O are matched to the perfect film's by the least movement, which also names any vacant site, and a distance from the defect is from the nearest of that site and its H. r²SCAN and LAK are meta-GGAs, and HSE06 is a screened hybrid. A quadrupole coupling, as NMR sees it, is C_Q = eQV_zz/h, where V_zz is the largest principal value in size of the electric field gradient at the nucleus, with the atoms at rest and no spin. η is that tensor's asymmetry, from 0 to 1, and near 1 the sign of C_Q means little. Q is 2.85783 for ²H, −25.58 for ¹⁷O, 772 for ¹¹⁵In, 107 for ⁷¹Ga and 122 for ⁶⁷Zn, in mb (Pyykkö, Mol. Phys. 116, 1328, 2018), the last good to 8%. The cores are frozen, so their polarisation is left out. The atoms described are any H, any hydroxyl's O, the nearest metal to any H on metal and, where electrons are trapped, the nearby metal or pair of metals whose spheres gain most s electrons in r²SCAN. Beside an H, those must also match the metals that hold the electrons in our DFT code. If that leaves no O or no metal, the most changed one is added, which is that within 4 Å whose 1s level the defect moves most, up or down. In, Ga and Zn count as bonded to O within 2.65, 2.35 and 2.5 Å, and to H within 2.45, 2.2 and 2.25, and H to O within 1.3.", "film's_making": "The film is modelled by 8 cubic, periodic and stoichiometric cells of 171 atoms, with no surface and no hydrogen of their own. A learned potential cooled each from a melt, at 10 K/ps from 1,900 to 700 K, at no pressure. r²SCAN relaxed the cells to zero pressure, though a cube keeps a shear stress of about 1 GPa, and aged them: it put a vacancy (neutral, and +2) or a proton at each O, or a hydride beside each metal atom, relaxed, undid that and relaxed again, and kept any form that was over 0.04 eV lower with no O–O or metal–metal bond. A wider search can still find lower ones. A sputtered or ALD film isn't made so, and its structure may differ.", "known_errors": "Against PySCF's r²SCAN with all electrons in 11 small molecules, the gradients at In, Ga and Zn were on average 10 to 12% too small with the usual potentials, and 2 to 4% with semicore ones, which free the next s and p shells. With either they were about 4% too small at O, and 3% too large at H. In four cells of amorphous InGaZnO₄, semicore potentials raised In's by 10%, Ga's by 9% and Zn's by 4%. No value here is corrected for that. In five defects' cells with the usual potentials, a cutoff of 600 eV or four k-points moved an element's in r²SCAN by under 1% on average. No larger cell was tried, and no second code has repeated a film.", "lab_check": "Against seven measured couplings of Zn, Ga and O in crystalline oxides and hydroxides, r²SCAN's median miss was 20%, which misses our bar of 15%, LAK's 20% and HSE06's 18%. r²SCAN's were 20 to 26% too small at three Ga, 43% at the one Zn, and up to 17% too large at three O. With semicore potentials, which we tried afterwards, its median miss was 18%. We found none at In or H, or in a film.", "series": "Quadrupole couplings: added H atoms in amorphous In–Ga–Zn oxide (In:Ga:Zn = 1:2:1)", "cell": {"name": "cell 8, site 91", "atoms_with_no_defect": "In18 Ga36 Zn18 O99", "side_Å": 12.93, "film's_density_g/cm³": 5.66}, "charge": "−1", "hydrogen_is": "a hydroxyl", "atoms_within_4_Å_of_the_defect_or_described_below,_by_their_numbers_in_this_cell,_xyz_in_Å": "H 171: 0.00 0.00 0.00; O 103: 0.85 -0.44 0.16; O 94: -1.74 1.29 0.57; Ga 52: 0.93 -2.23 -0.46; O 91: 1.05 2.11 -1.33; In 15: 1.67 0.34 2.12; O 114: -0.24 0.52 2.92; In 6: 2.62 0.87 -1.21; O 134: 1.01 2.41 1.59; Ga 53: -0.86 2.12 2.05; Zn 55: -0.33 1.75 -2.55; O 167: 0.93 -1.92 -2.31; O 110: -0.62 -3.17 -0.16; Ga 46: -3.07 0.07 1.11; O 97: -1.50 0.13 -2.95; O 76: 3.38 0.47 0.75; Zn 56: 0.55 3.45 -0.09; O 124: -0.23 -2.67 2.45; O 125: 2.44 -2.87 0.35; Ga 37: -2.38 2.96 -0.29; O 146: -3.72 -0.86 -0.36; Zn 69: -1.12 -1.23 3.52; Zn 63: -0.64 -1.60 -3.53; O 154: -2.80 -0.90 2.63; Zn 67: -0.61 -1.79 5.93", "about_this_form": ["In r²SCAN this form's highest filled level lies over the conduction edge or within 0.3 eV of it, so in a larger cell the band may take its electrons.", "Its H is bonded as at charge +1, and metals nearby trap the two further electrons. Except in Ga-rich films with no In, such forms nearly always lie over their site's form at +1 in HSE06, even with the Fermi level at the conduction edge."], "nuclei": [{"nucleus": "²H of atom 171", "is": "a hydroxyl's H", "neighbours_(and_how_many_O_each_metal_has)": "nearest O at 0.973 and 2.24 Å; its O has Ga at 1.90 Å (4 O), In at 2.27 Å (6 O), In at 2.60 Å (6 O)", "C_Q_MHz": {"r²SCAN": 0.274, "LAK": 0.274, "HSE06": 0.276}, "η": {"r²SCAN": 0.06, "LAK": 0.06, "HSE06": 0.06}}, {"nucleus": "¹⁷O of atom 103", "is": "a hydroxyl's O", "neighbours_(and_how_many_O_each_metal_has)": "Ga at 1.90 Å (4 O), In at 2.27 Å (6 O), In at 2.60 Å (6 O); H at 0.973 Å", "from_the_defect_Å": 0.97, "in_the_perfect_film": "Ga at 1.82 Å (4 O), Zn at 2.03 Å (4 O), In at 2.11 Å (6 O)", "moved_from_there_Å": 0.72, "in_the_perfect_film_in_r²SCAN": {"C_Q_MHz": 4.28, "η": 0.78}, "C_Q_MHz": {"r²SCAN": -6.36, "LAK": -6.56, "HSE06": -6.38}, "η": {"r²SCAN": 0.73, "LAK": 0.66, "HSE06": 0.76}}, {"nucleus": "⁶⁷Zn of atom 67", "is": "a metal with a share of the trapped electrons", "neighbours": "O at 2.00, 2.06 and 2.16 Å; nearest metal Zn at 2.53 Å", "from_the_defect_Å": 6.23, "in_the_perfect_film": "O at 1.96, 1.96, 2.01 and 2.13 Å; nearest metal Ga at 2.98 Å", "moved_from_there_Å": 1.24, "s_electrons_gained_in_r²SCAN": 0.08, "in_the_perfect_film_in_r²SCAN": {"C_Q_MHz": 40.3, "η": 0.3}, "C_Q_MHz": {"r²SCAN": 19.3, "LAK": 19.9, "HSE06": 19.9}, "η": {"r²SCAN": 0.79, "LAK": 0.85, "HSE06": 0.87}}, {"nucleus": "⁶⁷Zn of atom 69", "is": "a metal with a share of the trapped electrons", "neighbours": "O at 1.93, 2.00 and 2.05 Å; nearest metal Zn at 2.53 Å", "from_the_defect_Å": 3.89, "in_the_perfect_film": "O at 1.90, 1.91, 2.00 and 2.03 Å; nearest metal Ga at 2.89 Å", "moved_from_there_Å": 1.37, "s_electrons_gained_in_r²SCAN": 0.07, "in_the_perfect_film_in_r²SCAN": {"C_Q_MHz": 29.4, "η": 0.41}, "C_Q_MHz": {"r²SCAN": -13.5, "LAK": -14.3, "HSE06": -14.3}, "η": {"r²SCAN": 0.86, "LAK": 0.82, "HSE06": 0.86}}], "other_atoms_within_4_Å": {"columns": "the atom (and its neighbours), its distance from the defect in Å, C_Q in MHz in the perfect film in r²SCAN, the same here in r²SCAN, LAK and HSE06, and η here in r²SCAN", "rows": ["O 94 (Ga3) 2.24 4.52 3.30 3.04 3.42 0.80", "Ga 52 (4 O) 2.46 -9.9 13.5 13.7 14.1 0.52", "O 91 (InZn2) 2.71 5.72 5.39 4.98 5.58 0.40", "In 15 (6 O) 2.73 -88 153 153 163 0.84", "O 114 (In2GaZn) 2.97 2.41 2.58 2.35 2.66 0.22", "In 6 (6 O, was 5 O) 3.02 -304 -302 -299 -320 0.88", "O 134 (In2GaZn) 3.06 -2.07 -1.94 -1.86 -2.05 0.61", "Ga 53 (5 O) 3.08 9.2 9.2 9.4 9.9 0.88", "Zn 55 (4 O) 3.11 -22.9 -22.1 -22.3 -23.2 0.53", "O 167 (Ga2Zn) 3.14 4.90 5.10 4.80 5.27 0.74", "O 110 (Ga3) 3.23 4.76 4.81 4.42 5.01 0.30", "Ga 46 (4 O) 3.27 9.5 -10.3 -10.5 -11.1 0.95", "O 97 (InGaZn2) 3.31 -1.11 -0.87 0.80 -0.93 0.73", "O 76 (In3Zn) 3.49 -1.92 1.60 1.39 1.74 0.84", "Zn 56 (4 O) 3.50 31.0 30.7 31.3 30.9 0.28", "O 124 (Ga2Zn) 3.64 5.64 5.15 4.85 5.31 0.37", "O 125 (InGa2) 3.78 5.25 5.33 4.96 5.58 0.81", "Ga 37 (5 O) 3.81 11.7 14.3 14.4 14.7 0.24", "O 146 (InGa2) 3.83 4.95 5.22 4.86 5.43 0.31", "Zn 63 (4 O) 3.93 -21.7 -19.7 -20.0 -20.4 0.90", "O 154 (Ga2Zn) 3.94 5.98 5.57 5.17 5.78 0.75"]}, "run_times": ["r²SCAN ground state, with core levels and field gradients, in VASP, 2 runs (171 to 172 atoms): 720 to 755 s each on 16 vCPUs (AMD EPYC, Intel Xeon).", "LAK ground state, with core levels and field gradients, in VASP (172 atoms): 807 s on 16 vCPUs (Intel Xeon).", "HSE06 ground state, with core levels and field gradients, in VASP (172 atoms): 3,441 s on 16 vCPUs (AMD EPYC)."]}